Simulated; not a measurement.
{"formula": "Ba3Sr", "space_group": "P-6m2", "property": "Bader charges", "method": {"name": "r²SCAN, with Bader's analysis of the density", "program": "our DFT code", "known_error": "In our tests on over 100 crystals, our DFT code's and VASP's mean charges of an element differed by 0.01 e in the median, and by about 0.3 e at most, in perchlorates, where our DFT code's match a calculation with all the electrons."}, "notes": ["A Bader charge is not an oxidation state: in a salt it's usually smaller, and in an alloy it also counts how the atoms share the space.", "Our own script averages the atoms' charges, and gives any maximum of the density on a bond between two like atoms of a non-metal or metalloid to those atoms.", "Electrons between the atoms, as in an electride, count as an atom's unless the density has a maximum there."], "caution": "Some of these results are doubtful; see the notes after them.", "structure": {"cell": {"a": 4.533, "c": 14.473}, "sites": [["Ba", "1a", 0, 0, 0], ["Ba", "2h", "1/3", "2/3", 0.2525], ["Sr", "1b", 0, 0, 0.5]], "relaxed_in": "r²SCAN", "starting_structure": "a calculated one from the Alexandria database"}, "values": {"mean_charges_e": {"Ba": null, "Sr": null}, "mean_basin_volumes_Å3": {"Ba": 60.3, "Sr": 60.6}, "electrons_outside_the_atoms_per_formula_unit": null}, "ground_state": {"method": "r²SCAN", "program": "our DFT code", "energy_above_hull_meV_per_atom": 0, "magnetic_order": "none", "kind_of_order_is_decided_in_this_method": false}, "notes_on_the_results": {"notes": ["The density has maxima away from the nuclei, whose 0.62 electrons per formula unit belong to no atom.", "Some are so faint that a small change of the density could remove them. Ba has +0.19 e with them and about +0.03 without and Sr has +0.06 e with them and about −0.08 without, so these charges are not settled.", "The basins leave out 6% of the cell, where the density is under 0.001 electrons per bohr³ or belongs to no atom.", "The remaining notes are on the crystal's structure and ground state.", "No moments are counted, by the atomic spheres and the net moment, but the run that gives the ground state's energy is spin-polarised, which the real crystal may not be. Its spin density's absolute value adds up to 0.70 μB per atom. Other results here may be for a state without spin. A rougher run with a net moment of 1 μB held in the primitive cell lay 51 meV per atom lower, so a state with moments probably lies lower."]}, "run_times": {"this_property": ["Our DFT code, r²SCAN single point with Bader charges (4 atoms, 1,125 k-points, spin-polarised): 13 min on 4 vCPUs (Intel Xeon)."]}}